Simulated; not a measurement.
{"formula": "ScZr5Ru4", "space_group": "P4/mmm", "property": "electric field gradients and quadrupole couplings", "method": {"name": "r²SCAN", "program": "dft", "known_error": "In our tests on 74 crystals, none a known magnet or with a U, 83 quadrupole couplings lay typically 10% from the measured ones, but small ones can be far off, and in four salts with nearly degenerate d orbitals Fe's Mössbauer splittings were mostly 1.6 to 3 times too large."}, "notes": ["The gradients are for atoms at rest. Vzz is the tensor's principal value of largest size. A coupling is the size of eQVzz/h, for the isotope's tabulated quadrupole moment Q (Stone, IAEA, INDC(NDS)-0833, 2021). A site's number counts its element's sites in the structure's order.", "The gradients are those of the magnetic state, whose order, uneven filling of the orbitals or slight distortion can give a site a gradient or an asymmetry that the structure's symmetry forbids. Where it makes a site's atoms differ, the largest is given. An NQR line leaves out the hyperfine field of that order, which would split it.", "The remaining notes are on the crystal's structure and ground state.", "r²SCAN can give a metal moments that are too large, or that the real one lacks, and can choose the wrong order."], "caution": "The crystal's structure or ground state is in some doubt; see the notes after the results.", "structure": {"cell": {"a": 3.261, "c": 17.533}, "sites": [["Sc", "1a", 0, 0, 0], ["Zr", "1d", 0.5, 0.5, 0.5], ["Zr", "2h", 0.5, 0.5, 0.1284], ["Zr", "2h", 0.5, 0.5, 0.3138], ["Ru", "2g", 0, 0, 0.2206], ["Ru", "2g", 0, 0, 0.4068]], "relaxed_in": "r²SCAN", "starting_structure": "a calculated one from the Alexandria database"}, "values": {"sites": {"Sc": {"Vzz_1e21_V_per_m2": 1.56, "asymmetry": 0.0, "Vzz_axis": "along c", "isotope": "45Sc", "quadrupole_coupling_size_MHz": 8.27, "highest_NQR_line_MHz": 1.77}, "Zr1": {"Vzz_1e21_V_per_m2": -0.5, "asymmetry": 0.0, "isotope": "91Zr", "quadrupole_coupling_size_MHz": 2.14, "highest_NQR_line_MHz": 0.642}, "Zr2": {"Vzz_1e21_V_per_m2": 1.18, "asymmetry": 0.0, "isotope": "91Zr", "quadrupole_coupling_size_MHz": 5.01, "highest_NQR_line_MHz": 1.5}, "Zr3": {"Vzz_1e21_V_per_m2": -0.31, "asymmetry": 0.0, "isotope": "91Zr", "quadrupole_coupling_size_MHz": 1.34, "highest_NQR_line_MHz": 0.401}, "Ru1": {"Vzz_1e21_V_per_m2": -0.31, "asymmetry": 0.0, "isotope": "101Ru", "quadrupole_coupling_size_MHz": 3.41, "highest_NQR_line_MHz": 1.02}, "Ru2": {"Vzz_1e21_V_per_m2": 0.05, "asymmetry": 0.0, "isotope": "101Ru", "quadrupole_coupling_size_MHz": 0.506, "highest_NQR_line_MHz": 0.152}}}, "ground_state": {"method": "r²SCAN", "program": "dft", "energy_above_hull_meV_per_atom": 54, "magnetic_order": "ferromagnetic", "kind_of_order_is_decided_in_this_method": false}, "notes_on_the_results": {"notes": ["At Zr1, Zr2, Zr3, Ru1 and Ru2, a coarser mesh of k-points may change the gradient by up to a quarter, or by 0.04 × 10²¹ V/m² where it is small.", "The remaining notes are on the crystal's structure and ground state.", "The magnetic order is undecided, since the lowest states are too close to rank with confidence."]}, "run_times": {"this_property": ["r²SCAN single point with electric field gradients, 3 runs (10 atoms, spin-polarised): from 52 s to 2.6 min (both of those: 1,024 k-points) on 16 vCPUs (Intel Xeon), summing to 4.6 min."]}}